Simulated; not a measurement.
{"formula": "Y2ScMg", "space_group": "P4/mmm", "property": "plasma frequency and Fermi velocity", "method": {"name": "r²SCAN", "program": "The DFT code and BoltzTraP2 26.3.1", "known_error": "In our tests on 28 metals, its plasma frequencies missed the measured ones by 13% in the median and were mostly too high, most of all in the magnets Fe and FeSn, at 1.7 and 2.6 times the measured."}, "notes": ["BoltzTraP2 interpolated the bands from 420 irreducible k-points. The sums over the Fermi surface are at 300 K, without spin–orbit coupling. The plasma frequency is Drude's, unscreened. All electrons are taken to have one mean free path λ, which isn't calculated. Correlations that make electrons heavier are left out.", "These are the figures of the magnetic order that is given, and can change much with that order.", "The remaining notes are on the crystal's structure and ground state.", "r²SCAN can give a metal moments that are too large, or that the real one lacks, and can choose the wrong order."], "values": {"plasma_frequency_eV": 2.31, "rms_fermi_velocity_1e5_m_per_s": 2.6, "resistivity_times_mean_free_path_1e-16_ohm_m2": 25.7, "lowest_plasma_frequency_eV": 2.06, "highest_plasma_frequency_eV": 2.43, "resistivity_times_mean_free_path_along_best_axis_1e-16_ohm_m2": 23.4, "resistivity_times_mean_free_path_along_worst_axis_1e-16_ohm_m2": 32.0, "spin_polarisation_of_current_percent": 13}, "structure": {"cell": {"a": 3.657, "c": 8.558}, "sites": [["Y", "2g", 0, 0, 0.2554], ["Sc", "1c", 0.5, 0.5, 0], ["Mg", "1d", 0.5, 0.5, 0.5]], "relaxed_in": "r²SCAN", "starting_structure": "a calculated one from the Alexandria database"}, "ground_state": {"method": "r²SCAN", "program": "dft", "energy_above_hull_meV_per_atom": 44, "magnetic_order": "ferromagnetic"}, "notes_on_the_results": {"notes": ["The plasma frequency is 2.43 eV in the ab plane and 2.06 along c, with a root mean square of 2.31.", "The resistivity times λ is 23.4 × 10⁻¹⁶ Ω m² in the ab plane and 32.0 along c, with a harmonic mean of 25.7.", "The mean plasma frequency is 1.74 eV for the majority spin and 1.53 eV for the minority spin, which add in squares. In these sums the two spins have 0.53 and 0.34 states per eV and atom, with root-mean-square velocities of 2.49 and 2.76 × 10⁵ m/s. With one relaxation time, the current's spin polarisation is 13%, in favour of the majority spin."]}, "run_times": {"this_property": ["r²SCAN single point with band energies, 5 runs (4 atoms, 1,960 k-points, spin-polarised): from 10 s (bands at 75 k-points) to 14 s (bands at 320 k-points) on 16 vCPUs (AMD EPYC), summing to 61 s.", "BoltzTraP2, band interpolation and Boltzmann transport, 3 runs (4 atoms, 10 bands): from 5 s (75 irreducible k-points) to 6 s (420 irreducible k-points) on 4 vCPUs (Intel Xeon), summing to 16 s.", "Together these used 17 vCPU-minutes."]}}